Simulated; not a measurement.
{"formula": "Rb2BiCo3F12", "space_group": "C2/m", "property": "magnetic ordering temperature, exchange couplings and magnons", "method": {"name": "r²SCAN+U (U = 2.3 eV on Co) fit to collinear orders' energies, with a classical Monte Carlo", "program": "The DFT code and UppASD 6.0.2", "known_error": "On oxides and fluorides with a U it was mostly too low, and came within a quarter of the measured ordering temperature for 7 of 9 in our first test but only 1 of 11 in a second, where it gave 0.1 to 2 times the measured one, and it was far too high for a ferromagnetic iodide."}, "notes": ["These values belong to the calculated collinear order, which may well not be the real one, and another order would have others.", "The couplings are from the energies of collinear orders, with the relaxed crystal held. 15 runs were made, in cells of up to 36 atoms. The k-meshes have 32 to 64 points.", "The Curie–Weiss temperature is much rougher than an ordering temperature, and can have the wrong sign where couplings compete.", "A coupling's neighbours are the number of such pairs that an atom of its first site has, on average.", "With a U the couplings and magnons may still be too strong. Classical spins order too low, which can hide that in the temperature.", "An element's sites are numbered as they come in the structure.", "The values leave out spin–orbit coupling.", "The remaining notes are on the crystal's structure and ground state.", "In our tests on five chlorides and bromides, the gap in r²SCAN with a U was up to 1.5 eV too narrow. We have tested no fluoride, whose gap may be several eV too narrow.", "r²SCAN+U can choose the wrong magnetic order, or give one to a crystal that really has none.", "With a U, an order of the d orbitals can distort a crystal far more than it really does."], "caution": "Some of these results are doubtful; see the notes after them.", "structure": {"cell": {"a": 12.751, "b": 7.448, "c": 7.241, "beta": 123.83}, "sites": [["Rb", "4i", 0.3848, 0, 0.6012], ["Bi", "2a", 0, 0, 0], ["Co", "2c", 0, 0, 0.5], ["Co", "4e", 0.25, 0.25, 0], ["F", "4i", 0.1098, 0, 0.3909], ["F", "4i", 0.3062, 0, 0.1075], ["F", "8j", 0.0899, 0.1856, 0.707], ["F", "8j", 0.1393, 0.2328, 0.1227]], "relaxed_in": "r²SCAN+U (U = 2.3 eV on Co)", "starting_structure": "a calculated one from the Alexandria database"}, "values": {"curie_temperature_K": 75, "mean_field_temperature_K": 202, "curie_weiss_temperature_K": -236, "model_keeps_the_order": true, "magnon_bandwidth_meV": 40, "spin_wave_stiffness_meV_Å2": 138, "exchange_stiffness_pJ_per_m": 0.39, "mean_spins_with_what_they_induce_μB": {"Co1": 4.0, "Co2": 3.0}, "chief_couplings": [{"pair": "Co2–Co2", "distance_Å": 3.72, "neighbours": 2, "spins": "parallel", "J_meV": -4.2}, {"pair": "Co2–Co2", "distance_Å": 6.46, "neighbours": 2, "spins": "parallel", "J_meV": -0.1}, {"pair": "Co1–Co2", "distance_Å": 3.73, "neighbours": 4, "spins": "opposed", "J_meV": -19.3}, {"pair": "Co1–Co2", "distance_Å": 6.29, "neighbours": 4, "spins": "opposed", "J_meV": -0.11}, {"pair": "Co1–Co2", "distance_Å": 6.45, "neighbours": 4, "spins": "opposed", "J_meV": -0.5}]}, "ground_state": {"method": "r²SCAN+U", "program": "dft", "energy_above_hull_meV_per_atom": 48, "magnetic_order": "ferrimagnetic", "kind_of_order_is_decided_in_this_method": false}, "notes_on_the_results": {"notes": ["They are fitted to E = −Σ J e·e over pairs of unit vectors, so a positive J favours parallel spins. There are 7 couplings, out to 7.2 Å, which take in those of longer bonds. Of the couplings, 2 are too small to tell from none, and taken as none. The fit has no separate term for one bond within that reach, at 7.24 Å, so its coupling is either missing or taken in by others. The fit misses the energies by 0.05 meV per spin, where those energies span 53 meV per spin.", "All of one atom's couplings add up to: Co1 +79.8, Co2 +31.2 meV. In such a sum each counts as positive where it favours this order. In the model, parallel spins lie 53 meV per spin above this order, with the structure held.", "In the model this order is stable against every small turn, so no spiral, canting or other order lies lower.", "In one direction its order has next to no stiffness, since its layers or chains are hardly coupled or since couplings cancel, and a lone layer or chain of such spins never quite orders. So the Monte Carlo's figure is only an estimate: the temperature at which the order spreads across the finite sample that was simulated, or across one of its layers. Whether and where the real crystal orders would depend on its anisotropy and on quantum fluctuations, which are left out. In a ferrimagnet the Curie–Weiss temperature describes only the susceptibility far above the transition, and says little about the transition itself.", "The magnons are from linear spin-wave theory without anisotropy. Their stiffness is the geometric mean of three principal values that run from 15 to 800 meV Å².", "With the same couplings, quantum spins that all had one S would have mean-field and Curie–Weiss temperatures (S + 1)/S times as large as these classical ones. But the model's moments differ in size, and if the real spins do too, no such factor holds.", "The remaining notes are on the crystal's structure and ground state.", "The crystal's relaxation began in space group R-3m with 18 atoms in the primitive cell, and didn't keep that symmetry.", "The magnetic order is undecided, since the lowest states are too close to rank with confidence."]}, "run_times": {"this_property": ["r²SCAN+U single point, 15 runs (spin-polarised): from 16 s (18 atoms, 4×4×4 k-mesh) to 86 s (36 atoms, 36 k-points) on 16 vCPUs, summing to 11 min.", "UppASD, classical Heisenberg Monte Carlo temperature scan with the model's ground state and spin waves (3 spins and 16 couplings per cell, supercells of some thousands of spins): 40 s on 16 vCPUs (AMD EPYC).", "Together these used 3.2 vCPU-hours."]}}